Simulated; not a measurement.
{"formula": "Na3Tl3GeI8", "space_group": "R-3m", "property": "Bader charges", "method": {"name": "r²SCAN+rVV10, with Bader's analysis of the density", "program": "our DFT code", "known_error": "In our tests on over 100 crystals, our DFT code's and VASP's mean charges of an element differed by 0.01 e in the median, and by about 0.3 e at most, in perchlorates, where our DFT code's match a calculation with all the electrons."}, "notes": ["Sites are numbered by element in the order of the structure's list, and are given only where an element's atoms differ by 0.05 e or more.", "A Bader charge is not an oxidation state: in a salt it's usually smaller, and in an alloy it also counts how the atoms share the space.", "Our own script averages the atoms' charges, and gives any maximum of the density on a bond between two like atoms of a non-metal or metalloid to those atoms.", "The values leave out spin–orbit coupling.", "The remaining notes are on the crystal's structure and ground state.", "Without spin–orbit coupling, the gap in r²SCAN+rVV10 of a halide of Tl or Pb is typically about 10% too narrow.", "With spin–orbit coupling a gap in r²SCAN+rVV10 is usually too narrow, so it needn't be nearer the real one than the gap without."], "values": {"mean_charges_e": {"Na": 0.86, "Tl": 0.6, "Ge": 0.79, "I": -0.65}, "charges_of_unlike_sites_e": {"I1": -0.72, "I2": -0.62}, "mean_basin_volumes_Å3": {"Na": 10.2, "Tl": 33.6, "Ge": 20.1, "I": 51.3}}, "structure": {"cell": {"a": 9.133, "c": 24.122}, "sites": [["Na", "9d", 0.5, 0, 0.5], ["Tl", "9e", 0.5, 0, 0], ["Ge", "3b", 0, 0, 0.5], ["I", "6c", 0, 0, 0.2406], ["I", "18h", 0.1598, 0.8402, 0.5708]], "relaxed_in": "r²SCAN+rVV10", "starting_structure": "a calculated one from the Alexandria database"}, "ground_state": {"method": "r²SCAN+rVV10", "program": "our DFT code", "energy_above_hull_meV_per_atom": 37, "magnetic_order": "none"}, "notes_on_the_results": {"notes": ["The basins leave out 3% of the cell, where the density is under 0.001 electrons per bohr³."]}, "run_times": {"this_property": ["Our DFT code, r²SCAN+rVV10 single point with Bader charges (15 atoms, 4×4×4 k-mesh): 62 s on 4 vCPUs (Intel Xeon)."]}}